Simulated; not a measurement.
{"material": "amorphous Al₃₈Zr₃₆Hf₂₆ oxynitride with 27% N", "family": "amorphous high-κ oxides", "design": {"base": "Al", "second": "Hf", "second_percent": 26, "third": "Zr", "third_percent": 36, "fourth": null, "fourth_percent": 0, "nitrogen": 27}, "nominal_atomic_percent": {"Al": 14.65, "Hf": 10.02, "N": 16.59, "O": 44.87, "Zr": 13.87}, "method": "One cell of this glass, which learned potentials quenched from the melt and DFT then relaxed. One cell's values scatter about the glass's. Springs kept the hot anions from pairing. So fast a quench leaves more disorder than a real glass has, and the composition may really crystallise or unmix. VASP then calculated the cells in r²SCAN+rVV10 at one k-point, without spin. A cell counts as relaxed if no force is over 0.15 eV/Å. A learned potential proposes how the ions follow a strain or a field, and directions in which it slides are pinned. That can leave one cell's modulus a fifth too high. The moduli are Voigt's averages, an upper bound. Neighbours are counted within 1.32 times the cation's usual distance to its three nearest anions, and their means are over the cations. The mean bond length averages each kind of bond's median. The formation energy is from the elements' crystals and molecules, whose runs had their own cutoff and k-meshes, with no correction. The electrons' responses are plain r²SCAN's. The spectrum is of independent electrons on a finer mesh, with the empty bands raised by HSE06's shift. Tauc's line is fitted where α is 30,000 to 200,000 per cm, and no gap is given where it ends well below the cells' lowest transitions. The index is at 633 nm, from ε∞ in a finite field, with that spectrum's dispersion.", "check_against_measurements": {"summary": "Against measurements on dense films and bulk glasses of oxides and oxynitrides, this method's mean error, and its root-mean-square error in a change, were: density 1% low and 5% (45 cases); Young's modulus 18% low and 21% (29 cases); index 1% high and 3% (34 cases); dielectric constant κ 3% low and 37% (76 cases); Tauc gap 13% low and 23% (31 cases, and 1 with no value). Over amorphous materials of all sorts, they were 1% high and 2% for 50 bond lengths, and 1% high and 13% for 53 coordination numbers. No formation energy or thermal conductivity was compared.", "properties": {"density": {"bar": "met", "least_change_taken_as_resolved": "12%"}, "Young's modulus": {"bar": "missed, with an error in a change of 21% (23% among films), against a bar of 11% and 64% for predicting no change", "least_change_taken_as_resolved": "26%"}, "refractive index": {"bar": "missed, with an error in a change of 4.1% among films, against a bar of 3.5% and 19% for predicting no change", "least_change_taken_as_resolved": "7%"}, "dielectric constant κ": {"bar": "missed, with an error in a change of 37% (45% among films), against a bar of 15% and 90% for predicting no change", "least_change_taken_as_resolved": "57%"}, "Tauc gap": {"bar": "missed, with an error in a change of 23%, against a bar of 9% and 39% for predicting no change", "least_change_taken_as_resolved": "26%"}, "mean bond length": {"bar": "missed, with an error in a change of 2.7% among films, against a bar of 2% and 22% for predicting no change", "least_change_taken_as_resolved": "4%"}, "mean coordination number": {"bar": "missed, with an error in a change of 13% (15% among films), against a bar of 10% and 69% for predicting no change", "least_change_taken_as_resolved": "17%"}}}, "known_limit": "In the comparison with measurements, five of nine films with much La or Zr had a calculated κ of 1.6 to 1.8 times the measured one, though two of LaLuO₃ had a third too little. So a rise in κ that comes from adding either may not be real.", "atoms_in_the_cell": {"Al": 15, "Hf": 10, "N": 17, "O": 45, "Zr": 14}, "density_g_per_cm3": 6.038, "youngs_modulus_gpa": 165.282, "mean_coordination": 5.513, "mean_bond_length_angstrom": 2.054, "formation_energy_ev_per_atom": -2.935, "bulk_modulus_gpa": 146.937, "shear_modulus_gpa": 62.963, "failures": [], "structure_from_the_learned_potential": {"cubic_cell_side_angstrom": 10.689, "positions_angstrom": {"Al": [[6.419, 0.193, 2.231], [10.369, 8.382, 4.229], [2.839, 2.516, 10.309], [0.383, 3.722, 6.267], [3.329, 7.533, 1.978], [1.682, 4.641, 1.037], [0.942, 5.95, 3.122], [4.8, 10.613, 0.051], [5.413, 4.572, 9.402], [6.271, 9.916, 8.261], [3.134, 5.137, 5.256], [4.178, 2.497, 4.137], [2.535, 7.875, 5.232], [10.515, 0.148, 2.268], [8.879, 2.52, 2.37]], "Hf": [[2.801, 10.188, 2.641], [9.03, 0.804, 7.62], [8.376, 5.501, 0.736], [7.698, 8.517, 6.093], [8.417, 5.606, 4.509], [5.788, 7.308, 10.318], [0.466, 9.024, 7.519], [4.697, 2.496, 7.48], [1.5, 2.54, 3.143], [8.917, 6.862, 8.569]], "N": [[5.097, 7.184, 1.688], [5.192, 9.161, 9.67], [2.935, 1.08, 3.941], [5.163, 6.241, 8.643], [3.805, 3.626, 9.221], [8.839, 3.421, 0.773], [3.099, 9.631, 6.131], [7.843, 7.437, 10.227], [5.236, 1.844, 5.481], [5.721, 8.62, 6.918], [3.453, 6.847, 6.562], [6.256, 4.7, 0.361], [6.466, 3.348, 8.465], [10.19, 2.963, 7.673], [7.832, 6.366, 6.926], [2.05, 6.313, 1.628], [7.472, 6.055, 2.559]], "O": [[8.437, 3.741, 3.595], [9.286, 0.404, 1.074], [7.524, 1.399, 2.942], [7.762, 10.326, 9.092], [0.752, 8.24, 5.651], [9.156, 8.664, 7.472], [1.152, 1.945, 9.959], [0.877, 2.491, 5.104], [4.713, 5.692, 4.313], [9.728, 4.75, 5.768], [2.774, 1.834, 7.223], [2.639, 3.175, 1.277], [1.237, 4.684, 10.006], [0.531, 9.598, 3.282], [8.909, 4.909, 9.174], [3.37, 0.818, 10.302], [2.939, 3.738, 4.109], [7.44, 10.486, 6.602], [10.299, 1.725, 3.019], [1.783, 4.7, 6.63], [6.203, 1.031, 0.478], [2.768, 6.986, 9.389], [0.217, 7.279, 8.669], [6.788, 7.14, 4.792], [2.581, 8.878, 0.941], [10.133, 6.7, 3.669], [10.346, 10.425, 9.034], [5.474, 3.169, 3.122], [4.654, 10.445, 1.849], [4.322, 4.405, 6.601], [8.697, 8.816, 4.375], [6.008, 9.84, 3.942], [7.305, 9.412, 1.591], [3.16, 8.42, 3.557], [0.053, 9.034, 0.377], [5.176, 0.527, 7.796], [0.045, 0.129, 6.541], [2.011, 6.276, 4.442], [1.432, 0.645, 1.615], [8.163, 2.192, 6.282], [8.665, 1.937, 9.295], [0.638, 4.303, 2.508], [10.178, 6.296, 0.646], [6.921, 4.436, 5.54], [2.067, 9.416, 8.746]], "Zr": [[8.236, 4.03, 7.3], [1.888, 0.82, 5.901], [1.11, 7.319, 10.633], [3.802, 8.344, 7.98], [10.314, 3.28, 9.634], [7.037, 2.529, 4.654], [6.62, 8.038, 2.927], [1.354, 10.601, 10.253], [5.041, 10.383, 5.728], [5.607, 5.118, 2.441], [8.741, 9.567, 10.638], [7.168, 2.65, 10.391], [5.606, 6.152, 6.333], [2.905, 5.303, 8.218]]}}, "structure_relaxed_by_dft": {"cubic_cell_side_angstrom": 10.676, "positions_angstrom": {"Al": [[6.407, 0.193, 2.232], [10.351, 8.367, 4.208], [2.854, 2.499, 10.299], [0.384, 3.701, 6.261], [3.337, 7.528, 1.992], [1.695, 4.635, 1.022], [0.947, 5.935, 3.113], [4.798, 10.582, 0.051], [5.403, 4.577, 9.383], [6.288, 9.92, 8.236], [3.111, 5.134, 5.268], [4.163, 2.5, 4.126], [2.514, 7.874, 5.239], [10.482, 0.158, 2.267], [8.865, 2.531, 2.378]], "Hf": [[2.778, 10.172, 2.635], [9.034, 0.795, 7.599], [8.387, 5.5, 0.757], [7.691, 8.502, 6.083], [8.408, 5.601, 4.536], [5.797, 7.284, 10.305], [0.465, 9.002, 7.518], [4.695, 2.497, 7.472], [1.495, 2.535, 3.124], [8.924, 6.841, 8.549]], "N": [[5.103, 7.177, 1.692], [5.218, 9.137, 9.653], [2.934, 1.079, 3.929], [5.15, 6.236, 8.622], [3.81, 3.621, 9.227], [8.835, 3.415, 0.765], [3.068, 9.624, 6.145], [7.858, 7.428, 10.223], [5.218, 1.841, 5.471], [5.717, 8.613, 6.9], [3.41, 6.84, 6.574], [6.267, 4.735, 0.347], [6.445, 3.365, 8.453], [10.211, 2.913, 7.658], [7.843, 6.364, 6.891], [2.075, 6.296, 1.63], [7.456, 6.045, 2.564]], "O": [[8.425, 3.752, 3.599], [9.284, 0.427, 1.044], [7.507, 1.409, 2.928], [7.76, 10.359, 9.085], [0.729, 8.239, 5.637], [9.143, 8.659, 7.489], [1.164, 1.951, 9.953], [0.87, 2.489, 5.086], [4.702, 5.695, 4.338], [9.711, 4.722, 5.783], [2.764, 1.837, 7.229], [2.644, 3.169, 1.272], [1.261, 4.691, 9.969], [0.526, 9.578, 3.254], [8.924, 4.902, 9.154], [3.365, 0.797, 10.291], [2.926, 3.742, 4.11], [7.433, 10.467, 6.608], [10.277, 1.725, 3.029], [1.769, 4.692, 6.629], [6.191, 1.021, 0.476], [2.796, 6.97, 9.405], [0.236, 7.248, 8.648], [6.773, 7.137, 4.785], [2.572, 8.86, 0.946], [10.117, 6.678, 3.658], [10.349, 10.438, 9.008], [5.454, 3.173, 3.112], [4.643, 10.416, 1.848], [4.298, 4.395, 6.602], [8.677, 8.788, 4.348], [6.007, 9.837, 3.935], [7.307, 9.413, 1.583], [3.147, 8.414, 3.569], [0.043, 9.026, 0.361], [5.166, 0.53, 7.788], [0.036, 0.108, 6.514], [1.996, 6.273, 4.444], [1.412, 0.656, 1.617], [8.151, 2.17, 6.267], [8.612, 2.017, 9.201], [0.635, 4.295, 2.484], [10.196, 6.279, 0.643], [6.909, 4.425, 5.551], [2.049, 9.364, 8.772]], "Zr": [[8.228, 3.97, 7.324], [1.872, 0.828, 5.898], [1.136, 7.325, 10.619], [3.802, 8.322, 7.988], [10.323, 3.271, 9.623], [7.025, 2.529, 4.652], [6.629, 8.037, 2.926], [1.351, 10.593, 10.244], [5.016, 10.367, 5.716], [5.586, 5.121, 2.433], [8.724, 9.554, 10.619], [7.153, 2.651, 10.391], [5.59, 6.141, 6.313], [2.877, 5.278, 8.231]]}}, "run_times": ["melt and quench on the learned potential PET-MAD-S 1.6 (with VASP's single points, to correct its pressure), 6 runs (99 to 101 atoms): 7,672 to 8,318 s each on 4 vCPUs (AMD EPYC).", "r²SCAN+rVV10 relaxation in VASP, 6 runs (99 to 101 atoms): 303 to 1,517 s each on 16 vCPUs (AMD EPYC, Intel Xeon).", "r²SCAN response to a field in VASP, 4 runs (99 to 101 atoms): 840 to 1,816 s each on 16 vCPUs (AMD EPYC, Intel Xeon).", "r²SCAN+rVV10 force constants in VASP, 4 runs (99 to 101 atoms): 629 to 792 s each on 16 vCPUs (AMD EPYC).", "r²SCAN+rVV10 elastic constants in VASP, 6 runs (99 to 101 atoms): 721 to 1,749 s each on 16 vCPUs (AMD EPYC).", "HSE06 levels in VASP, 4 runs (99 to 101 atoms): 220 to 236 s each on 16 vCPUs (AMD EPYC).", "r²SCAN optical spectrum in VASP, 4 runs (99 to 101 atoms): 484 to 923 s each on 16 vCPUs (AMD EPYC, Intel Xeon)."]}